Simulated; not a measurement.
{"formula": "K2WBr2Cl4", "space_group": "I4/m", "property": "Bader charges", "method": {"name": "r²SCAN+U+rVV10 (U = 3 eV on W), with Bader's analysis of the density", "program": "our DFT code", "known_error": "In our tests on over 100 crystals, our DFT code's and VASP's mean charges of an element differed by 0.01 e in the median, and by about 0.3 e at most, in perchlorates, where our DFT code's match a calculation with all the electrons."}, "notes": ["A Bader charge is not an oxidation state: in a salt it's usually smaller, and in an alloy it also counts how the atoms share the space.", "Our own script averages the atoms' charges, and gives any maximum of the density on a bond between two like atoms of a non-metal or metalloid to those atoms.", "The values leave out spin–orbit coupling.", "The remaining notes are on the crystal's structure and ground state.", "The magnetic orders were compared without spin–orbit coupling, which is strong on W, and can change which is lowest.", "r²SCAN+U+rVV10 can choose the wrong magnetic order, or give one to a crystal that really has none."], "caution": "The crystal's structure or ground state is in some doubt; see the notes after the results.", "values": {"mean_charges_e": {"K": 0.87, "W": 2.04, "Br": -0.62, "Cl": -0.63}, "mean_basin_volumes_Å3": {"K": 21.3, "W": 13.4, "Br": 36.3, "Cl": 29.9}}, "structure": {"cell": {"a": 6.79, "c": 10.77}, "sites": [["K", "4d", 0, 0.5, 0.25], ["W", "2a", 0, 0, 0], ["Br", "4e", 0, 0, 0.2412], ["Cl", "8h", 0.184, 0.298, 0]], "relaxed_in": "r²SCAN+U+rVV10 (U = 3 eV on W)", "starting_structure": "a calculated one, made by putting other elements into a structure from the Materials Project or the Crystallography Open Database and relaxing it with the learned potential PET-OMat"}, "ground_state": {"method": "r²SCAN+U+rVV10", "program": "our DFT code", "energy_above_hull_meV_per_atom": 0, "magnetic_order": "antiferromagnetic"}, "notes_on_the_results": {"notes": ["The remaining notes are on the crystal's structure and ground state.", "The gap in r²SCAN+U+rVV10 may be too narrow, but a U on Mo or W can also open a gap in a crystal that is really a metal."]}, "run_times": {"this_property": ["Our DFT code, r²SCAN+U+rVV10 single point with Bader charges (18 atoms, 100 k-points, spin-polarised): 43 s on 16 vCPUs (Intel Xeon)."]}}